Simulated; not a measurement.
{"formula": "KReO4", "space_group": "I4_1/a", "property": "electric field gradients and quadrupole couplings", "method": {"name": "r²SCAN", "program": "dft", "known_error": "In our tests on 74 crystals, 83 quadrupole couplings of various elements lay typically 10% from the measured ones, and within 25% four times in five, though small ones can be far off."}, "notes": ["The gradients are for atoms at rest. Vzz is the tensor's principal value of largest size. A coupling is the size of eQVzz/h, for the isotope's tabulated quadrupole moment Q (Stone, IAEA, INDC(NDS)-0833, 2021). The gradients are calculated with harder PAW data than usual, which can change the gradients at elements other than Re by about a tenth.", "Spin–orbit coupling is left out, which can move the gradients at and beside Re. In our tests it moved some heavy elements' by next to nothing, and Bi's in Bi₂Se₃ by over half.", "The remaining notes are on the crystal's structure and ground state.", "The gap in r²SCAN is typically 20 to 30% too narrow, by our tests."], "values": {"sites": {"K": {"Vzz_1e21_V_per_m2": -0.81, "asymmetry": 0.0, "isotope": "39K", "quadrupole_coupling_size_MHz": 1.19, "highest_NQR_line_MHz": 0.593}, "Re": {"Vzz_1e21_V_per_m2": 3.85, "asymmetry": 0.0, "Vzz_axis": "along c", "isotope": "187Re", "quadrupole_coupling_size_MHz": 181, "highest_NQR_line_MHz": 54.2}, "O": {"Vzz_1e21_V_per_m2": 2.95, "asymmetry": 0.18, "isotope": "17O", "quadrupole_coupling_size_MHz": 1.82, "highest_NQR_line_MHz": 0.544}}}, "structure": {"origin_choice": 2, "cell": {"a": 5.697, "c": 12.506}, "sites": [["K", "4a", 0, 0.25, 0.125], ["Re", "4b", 0, 0.25, 0.625], ["O", "16f", 0.1243, 0.0334, 0.7038]], "relaxed_in": "r²SCAN", "starting_structure": "a measured one from the Crystallography Open Database"}, "ground_state": {"method": "r²SCAN", "program": "dft", "energy_above_hull_meV_per_atom": 0, "magnetic_order": "none"}, "notes_on_the_results": {"notes": ["By Löwdin's projections, Re's d orbitals hold 4.59 electrons, and dxy + dx²−y² − (dxz + dyz)/2 − dz² is +0.01, with z along the axis of Vzz. These counts move charge from anions to cations, so they compare only between sites with like neighbours, and to about 0.03 electron. A positive imbalance makes Vzz more positive, but uneven p orbitals, which aren't counted, often outweigh it.", "The remaining notes are on the crystal's structure and ground state.", "The crystal's relaxation began in space group I4_1 with 12 atoms in the primitive cell, and ended within 0.03 Å of the higher symmetry of space group I4_1/a.", "An estimate puts this formula's other structure higher. It rests on a stored DFT result in the DFT code's r²SCAN+rVV10, shifted by a fit to the scale of the DFT code's r²SCAN. Only the shift depends on a structure that a learned potential relaxed."]}, "run_times": {"this_property": ["r²SCAN single point with electric field gradients (12 atoms, 200 k-points, 800 eV cutoff): 23 s on 4 vCPUs (AMD EPYC).", "r²SCAN single point (12 atoms, 200 k-points): 12 s on 4 vCPUs (AMD EPYC).", "Together these used 2.3 vCPU-minutes."]}}